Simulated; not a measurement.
{"property": "XPS core-level shifts at a defect", "host": "monoclinic ZrO₂", "formula": "ZrO2", "space_group": "P2_1/c", "defect": "an interstitial O", "symbol": "O_i(-2)", "charge": -2, "series": ["Core-level shifts of the host's atoms around native defects in monoclinic ZrO₂"], "method": "Every value is calculated by DFT, and not measured, in the plane-wave PAW program VASP 6.6.1. The cell has 144 sites, on a lattice from r²SCAN in our DFT code, with one mean-value k-point, a cutoff of 410 eV and the PAW files O and Zr_sv. The start is the lowest state of this charge in an earlier search of many sites, shapes and spins, in r²SCAN and HSE06. Its relaxation is in the meta-GGA r²SCAN, as a closed shell. That state's bonds, charges and core levels are used to choose at most three atoms, within 5.5 Å of the defect. On that structure, r²SCAN, the screened hybrid HSE06 and the GGA PBEsol give each one's binding energy as the difference of two total energies (ΔSCF), without and with a whole core hole. Its electron leaves the cell, the valence electrons relax, and the atoms and the other core electrons are held. The hole has no spin, and there is no spin–orbit coupling. Such an energy holds a constant of the PAW file, so only its shift is given, from a reference in the same supercell. Our own code aligns each cell with the perfect one by its far atoms' core levels, and takes out the potential of a charged defect's images, as Kumagai and Oba's point charges (Phys. Rev. B 89, 195205) in the crystal's calculated static permittivity. Bader charges are from critic2, with the smooth valence density summed in the whole density's basins, so they can differ from all-electron ones. The warm-ups start from neutral atoms' density, which in a charged cell draws a harmless warning from VASP's mixer (BRMIX).", "definitions": "A positive shift is to a higher binding energy. It's that between two peaks of one sample, with one Fermi level, in the limit of few defects. A defect that moves the Fermi level also moves all the peaks together, which isn't counted. A charged defect's own potential is counted, with no screening by free carriers or by a nearby defect of the other sign. The initial-state part is from the Kohn–Sham core level in the ground state, and the screening part is the rest, which is negative where the electrons screen the hole better than at the reference. The final state is the one that an SCF with a closed shell reached, and there are no satellites, widths or intensities. Few atoms lie beside a dilute defect, so a shift doesn't show that its peak could be seen. A small v is a vacancy.", "lab_check": "This method missed its lab check, whose mark was a mean miss of 25%. On 36 shifts of a host's atom with one or two known bonds changed, r²SCAN's mean miss was 0.63 eV, or 56% of the measured shifts' mean size (59% in HSE06 and 52% in PBEsol). Of the 34 that were measured at 0.3 eV or more, it gave 33 the right sign and 1 almost no shift, but it gave the smaller shift of Si–H in silicon the wrong sign. All are lines of O, C, Si, Ge or As, so no metal's line was checked, and none was measured at a lone defect in a bulk crystal. They are of the same bond at a surface, at an interface or in a film, where its strain, screening and charge differ. Our shift was too large in 13 of the 14 where our defect was charged (mostly O–H), and too small in 15 of the 22 where it was neutral. On 6 shifts between two forms of a guest, mostly in heavily doped or implanted samples, r²SCAN's mean miss was 2.55 eV (89%), with every sign right. Most of that miss is from two shifts in SiO₂ between forms of opposite charge, which it made about 2.5 times too large.", "known_error": "In our tests in r²SCAN, a cell about twice as large moved 35 shifts at 16 charged defects by a mean 0.02 eV (1.5% of their mean size) and at most 0.08, and 12 shifts at 6 neutral ones by a mean 0.04 eV (6%) and at most 0.15, at a deep defect in silicon. A cutoff of 600 eV with harder PAW files for the light elements moved 20 shifts by a mean 0.01 eV (0.7%). Like atoms' core levels in the perfect cells differ by up to 0.04 eV, and mostly by under 0.01, so a shift of under 0.1 eV means little. Searching 61 defects again, with three times the random moves, found a lower state at 7 of their 183 stable charges (4%).", "lines": [{"line": "O 1s", "atom": "O1", "which": "part of the defect itself, on no site of O's own or sharing one", "neighbours_in_r²SCAN": "3 Zr at 2.09 to 2.20 Å and 5 O at 2.36 to 2.62 Å", "Bader_charge_in_r²SCAN_e": -1.27, "against": "the mean line of O's sites in the perfect crystal", "shift_eV": {"r²SCAN": -1.33, "HSE06": -1.39, "PBEsol": -1.26}, "agreement_between_methods": "The three methods agree on the sign. They span 0.13 eV, or 10% of their mean size.", "parts_in_r²SCAN_eV": {"initial_state": -1.15, "screening": -0.18}, "alignment_and_images_included_in_r²SCAN_eV": -0.25, "reference_sites_in_r²SCAN": [{"share": 0.5, "neighbours": "4 Zr at 2.15 to 2.27 Å", "Bader_charge_e": -1.36, "shift_from_the_mean_eV": 0.22}, {"share": 0.5, "neighbours": "3 Zr at 2.05 to 2.16 Å", "Bader_charge_e": -1.3, "shift_from_the_mean_eV": -0.22}]}, {"line": "Zr 3d", "atom": "Zr3", "which": "the Zr whose bonds the defect changes most, or one of several such, which is on or near a site of its own, 2.1 Å from the nearest part of the defect", "neighbours_in_r²SCAN": "8 O at 2.06 to 2.39 Å", "Bader_charge_in_r²SCAN_e": 2.63, "against": "the line of Zr in the perfect crystal", "shift_eV": {"r²SCAN": -0.6, "HSE06": -0.63, "PBEsol": -0.58}, "agreement_between_methods": "The three methods agree on the sign. They span 0.05 eV, or 8% of their mean size.", "parts_in_r²SCAN_eV": {"initial_state": -0.51, "screening": -0.09}, "alignment_and_images_included_in_r²SCAN_eV": -0.24, "reference_sites_in_r²SCAN": [{"neighbours": "7 O at 2.05 to 2.27 Å", "Bader_charge_e": 2.66}]}], "structure_in_r²SCAN": {"shape": "One O lies between the sites, with 3 Zr at 2.09 to 2.20 Å and 5 O at 2.36 to 2.62 Å. Of the host's other atoms, these have drawn together: O–Zr from 3.74 to 2.73 Å.", "largest_force_eV_per_Å": 0.03, "triplet_above_the_closed_shell_at_this_structure_and_k_point_eV": 4.01, "nearest_and_most_shifted_atoms": {"columns": "atom, x, y and z (Å from the defect's middle), Bader charge (e), and initial-state shift (eV; O 1s and Zr 3d) from its own site in the perfect crystal, or for one of the defect's own atoms from its reference", "rows": ["O1 0.000 0.000 0.000 -1.27 -1.15", "Zr2 -1.825 0.397 0.936 +2.64 -0.22", "Zr3 0.635 -1.957 0.527 +2.63 -0.51", "Zr4 1.066 0.100 -1.926 +2.65 -0.40", "O5 -0.755 -1.199 1.891 -1.29 -0.73", "O6 0.165 -1.750 -1.647 -1.28 -0.56", "O7 -1.089 2.269 0.356 -1.29 -0.51", "O8 1.909 1.653 -0.641 -1.35 -0.37", "O9 2.403 -0.966 -0.397 -1.36 -0.54", "O10 -0.574 1.261 -2.356 -1.30 -0.25", "O11 1.417 1.672 2.004 -1.36 -0.35", "O12 -2.771 -0.995 -0.424 -1.37 -0.29", "O13 1.872 -0.964 2.230 -1.36 -0.24", "Zr14 2.968 0.544 0.989 +2.66 -0.30", "Zr15 0.744 3.150 0.583 +2.65 -0.25", "Zr16 0.336 0.031 3.292 +2.63 -0.34", "O17 2.757 -0.997 -3.022 -1.36 -0.47", "O18 -3.690 1.662 1.997 -1.36 -0.58"]}, "primitive_cell_Å": ["5.1534 0.0000 -0.0098", "0.0000 5.2249 0.0000", "-0.8617 0.0000 5.2606"], "supercell_matrix": [[-1, -2, -1], [1, -2, 1], [-2, 1, 1]], "nearest_image_Å": 12.5}, "run_times": ["r²SCAN relaxation in VASP, with core levels and a triplet's single point (145 atoms): 1,506 s on 16 vCPUs (AMD EPYC).", "r²SCAN relaxation of the perfect cell in VASP, with core levels and Bader charges (144 atoms): 405 s on 16 vCPUs (AMD EPYC).", "r²SCAN single point in VASP, and its Bader charges in critic2, 2 runs (144 to 145 atoms): 292 to 312 s each on 16 vCPUs (AMD EPYC).", "r²SCAN single points without a core hole and with each, in VASP, from a semilocal warm-up, 3 runs (144 to 145 atoms): 577 to 947 s each on 16 vCPUs (AMD EPYC, Intel Xeon).", "HSE06 single point without a core hole, in VASP, from a semilocal warm-up, 2 runs (144 to 145 atoms): 659 to 1,351 s each on 16 vCPUs (AMD EPYC).", "HSE06 single point with a core hole, in VASP, from a semilocal warm-up, 5 runs (144 to 145 atoms): 680 to 1,271 s each on 16 vCPUs (AMD EPYC, Intel Xeon).", "PBEsol single points without a core hole and with each, in VASP, from a semilocal warm-up, 3 runs (144 to 145 atoms): 239 to 523 s each on 16 vCPUs (AMD EPYC).", "PBEsol single point without a core hole, in VASP, from a semilocal warm-up (144 atoms): 140 s on 16 vCPUs (AMD EPYC)."]}